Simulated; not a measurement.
{"film": "amorphous In–Ga–Zn oxide (In:Ga:Zn = 4:1:1)", "defect": "one H in an oxygen vacancy", "method": "Plane-wave PAW DFT in VASP 6.6.1, with the potentials In_d, Ga_d_GW, Zn, O and H, at 450 eV, in a periodic amorphous cell of about 72 metal atoms, made self-consistent at the one k-point (¼, ¼, ¼). Each run begins with a rough one in PBEsol, which in a charged cell gives a BRMIX warning, as it starts from neutral atoms. Every run is a single point at a structure that r²SCAN relaxed in our DFT code, in a cell that a learned potential had quenched. A defect's structure is a minimum from a search about one site. It needn't be the lowest there, nor its charge the stable one. The cell has one defect for about 100 O, and a uniform background cancels any charge. Its O are matched to the perfect film's by the least movement, which also names any vacant site, and a distance from the defect is from the nearest of that site and its H. r²SCAN and LAK are meta-GGAs, and HSE06 is a screened hybrid. A shift is a core electron's binding energy, as XPS sees it, less its element's mean in the perfect cell. An initial-state shift has no hole, and is that of the depth of r²SCAN's 1s level, for the metals too. A shift with the hole comes from the cost in total energy of taking an electron from one atom's O 1s, In 3d, Ga 2p or Zn 2p shell and out of the cell, while the valence electrons relax, without spin, and the atoms and the other core electrons are held. That cost less the 1s level's depth is set against its mean over eight O, or two atoms of that metal, drawn at random from the perfect cell, and the difference is added to the initial-state shift. A defect's cell is aligned with the perfect one on the levels of the half of the atoms that lie furthest from the defect. The atoms described are any hydroxyl's O, the nearest metal to any H on metal and, where electrons are trapped, the nearby metal or pair of metals whose spheres gain most s electrons in r²SCAN. Beside an H, those must also match the metals that hold the electrons in our DFT code. If that leaves no O or no metal, the most changed one is added, which is that within 4 Å whose 1s level the defect moves most, up or down. In, Ga and Zn count as bonded to O within 2.65, 2.35 and 2.5 Å, and to H within 2.45, 2.2 and 2.25, and H to O within 1.3.", "film's_making": "The film is modelled by 7 cubic, periodic and stoichiometric cells of 174 atoms, with no surface and no hydrogen of their own. A learned potential cooled each from a melt, at 10 K/ps from 1,900 to 700 K, at no pressure. 1 more of this film's cells was dropped for beginning to crystallise. r²SCAN relaxed the cells to zero pressure, though a cube keeps a shear stress of about 1 GPa, and aged them: it put a vacancy (neutral, and +2) or a proton at each O, or a hydride beside each metal atom, relaxed, undid that and relaxed again, and kept any form that was over 0.04 eV lower with no O–O or metal–metal bond. A wider search can still find lower ones. A sputtered or ALD film isn't made so, and its structure may differ.", "known_errors": "An initial-state shift can have the wrong sign beside a defect: in our first 450 or so defects, r²SCAN's hole added 0.4 to 1.0 eV at a hydroxyl, and took 0.3 to 1.0 eV from a metal with trapped electrons, 0.2 ± 0.1 from a hydride's metal and 0.1 ± 0.2 from an O beside a vacancy. Beside a charged defect that was alone, with no free carriers, the shifts would be roughly 0.2 eV higher for each positive charge and lower for each negative one, which can be 100% of them, and that isn't added. The few drawn atoms leave the zero of the shifts with a hole unsure by about 0.04 eV, or 8% of a shift of 0.5 eV. In five defects' cells, a cutoff of 600 eV or four k-points moved r²SCAN's shifts by at most 0.01 eV, or 2% of their mean size. Between gases, such shifts were within about 5% of those of PySCF with all electrons, though each metal had only two or three gases. No larger cell was tried, and no second code has repeated a film.", "lab_check": "Against hydroxyls' measured O 1s shifts in eight crystalline hydroxides and oxyhydroxides, r²SCAN's were 14% (0.16 eV) off on average, mostly too small, which passes our bar of 25%. LAK's and HSE06's were 12% off. In amorphous InGaZnO₄, ZnGa₂O₄ and ZnAl₂O₄, seven separations of O 1s from a metal's line, less the same in that metal's own oxide, were 92% (0.23 eV) off in r²SCAN, which misses that bar, though the sources themselves scatter by 0.1 to 0.3 eV. The shifts of metal–metal bonds in GaSe and InSe had the right sign and were 33% too small, but are too few for a test. No shift at a vacancy or a hydride was checked.", "series": "XPS shifts: single H atoms in oxygen vacancies in amorphous In–Ga–Zn oxide (In:Ga:Zn = 4:1:1)", "cell": {"name": "cell 7, site 169", "atoms_with_no_defect": "In48 Ga12 Zn12 O102", "side_Å": 13.24, "film's_density_g/cm³": 6.37}, "charge": "+1", "hydrogen_is": "H on metal", "metals_about_the_vacant_site_in_the_perfect_film": "In4", "atoms_within_4_Å_of_the_defect_or_described_below,_by_their_numbers_in_this_cell,_xyz_in_Å": "the vacant site: 0.20 -0.21 -0.28; H 173: 0.00 0.00 0.00; In 1: -1.53 0.86 -0.82; In 45: -0.83 -0.68 1.70; In 33: 0.16 -1.89 -2.15; O 167: -1.75 -1.05 -1.82; In 20: 2.64 0.41 -1.01; O 154: -0.43 1.33 2.40; O 95: 2.64 0.11 1.01; O 132: -2.70 -0.05 0.69; O 151: 1.78 -0.73 -2.53; Ga 52: -0.08 2.74 1.24; O 122: 0.78 -1.71 2.46; O 94: 1.60 2.61 0.54; O 92: 0.81 -3.27 -0.69; O 82: -1.59 2.79 0.12; O 149: -0.89 1.84 -2.60; O 120: -1.77 -2.76 0.79; In 34: 2.78 -1.86 1.68; O 87: 2.39 2.18 -2.11; In 10: -3.46 -1.75 -0.44; O 131: 3.58 -2.19 -0.28; Ga 50: -0.67 -4.09 0.09", "atoms": [{"line": "O 1s of atom 151", "is": "the most changed O within 4 Å", "neighbours_(and_how_many_O_each_metal_has)": "In at 2.03 Å (4 O), Zn at 2.05 Å (5 O), In at 2.09 Å (4 O)", "from_the_defect_Å": 2.8, "in_the_perfect_film": "Zn at 1.97 Å (5 O), In at 2.05 Å (5 O), In at 2.13 Å (6 O)", "moved_from_there_Å": 0.08, "initial-state_shift_in_r²SCAN_eV": 0.31, "of_which_the_change_from_the_perfect_film_eV": 0.67, "shift_with_the_hole_eV": {"r²SCAN": 0.25, "LAK": 0.27, "HSE06": 0.26}}, {"line": "In 3d of atom 1", "is": "the nearest metal to an H on metal", "neighbours": "O at 2.12, 2.13, 2.15, 2.16 and 2.19 Å; H at 1.94 Å; nearest metal In at 2.98 Å", "from_the_defect_Å": 1.94, "in_the_perfect_film": "O at 2.10, 2.13, 2.14, 2.16, 2.19 and 2.21 Å; nearest metal In at 2.97 Å", "moved_from_there_Å": 0.08, "initial-state_shift_in_r²SCAN_eV": 0.24, "of_which_the_change_from_the_perfect_film_eV": 0.38, "shift_with_the_hole_eV": {"r²SCAN": 0.19, "LAK": 0.15, "HSE06": 0.19}}], "other_atoms_within_4_Å": {"columns": "the atom (and its neighbours), its distance from the defect in Å, its initial-state shift in r²SCAN, and the change in that from the perfect film, in eV", "rows": ["In 45 (5 O and 1 H, was 6 O) 2.01 0.57 0.37", "In 33 (4 O, was 5 O) 2.51 0.71 0.46", "O 167 (In4) 2.62 0.32 0.38", "In 20 (4 O, was 6 O) 2.62 0.16 0.39", "O 154 (In2Ga) 2.77 0.30 0.07", "O 95 (In3) 2.78 -0.26 0.43", "O 132 (In4) 2.78 0.18 0.09", "Ga 52 (4 O) 3.01 -0.19 -0.05", "O 122 (In3) 3.10 0.23 0.11", "O 94 (InGaZn, was In2GaZn) 3.11 -0.11 -0.10", "O 92 (In2Ga) 3.15 0.56 0.21", "O 82 (In2Ga2) 3.21 0.56 -0.01", "O 149 (In4) 3.28 0.27 0.09", "O 120 (In3Ga) 3.37 0.55 0.05", "In 34 (5 O) 3.63 -0.23 0.20", "O 87 (In2Zn) 3.72 -0.11 0.22", "In 10 (6 O) 3.90 0.42 0.17", "O 131 (In3) 3.92 -0.15 0.14", "Ga 50 (4 O) 3.99 -0.04 0.08"]}, "initial-state_shifts_in_r²SCAN_of_the_cell's_101_O": {"mean_change_from_the_perfect_film_of_the_13_within_4_Å_eV": 0.18, "greatest_eV": {"here": 0.9, "at_the_same_sites_in_the_perfect_film": 0.93}, "number_over_+0.8_eV": {"here": 2, "at_the_same_sites_in_the_perfect_film": 1}}, "rough_addition_to_the_shifts_beside_the_defect_if_it_were_alone,_with_no_background_or_free_carriers,_as_a_point_charge_in_the_film's_calculated_static_permittivity_eV": 0.18, "mean_seconds_for_one_hole_on_16_vCPUs,_with_the_last_two_starting_from_r²SCAN's_orbitals": {"the start in PBEsol": 250, "r²SCAN": 388, "LAK": 532, "HSE06": 2594}, "run_times": ["r²SCAN ground state, with core levels and field gradients, in VASP, 2 runs (174 atoms): 529 to 917 s each on 16 vCPUs (Intel Xeon).", "single points with a core hole in r²SCAN, then LAK, then HSE06, in VASP, 2 runs (174 atoms): 3,675 to 3,855 s each on 16 vCPUs (Intel Xeon).", "LAK ground state, with core levels and field gradients, in VASP (174 atoms): 826 s on 16 vCPUs (AMD EPYC).", "HSE06 ground state, with core levels and field gradients, in VASP (174 atoms): 2,998 s on 16 vCPUs (AMD EPYC)."]}